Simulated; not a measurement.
{"material": "Ni₃Ge on diamond(001)", "family": "contacts to diamond", "design": {"semiconductor": "diamond", "face": "(001)", "contact": "Ni3Ge", "termination": null}, "name": "Ni₃Ge on diamond(001)", "semiconductor": "diamond", "semiconductor_face": "(001)", "contact": "Ni3Ge", "contact_structure": "Cu₃Au type", "contact_space_group": "Pm-3m", "spin": "none, so any magnetic order is left out", "terminating_element": null, "segregated_element": null, "method": "Periodic cells of alternating semiconductor and contact, each with two interfaces and its own orientation of the contact, which takes the strain. The learned potential PET-MAD chose each cell's endings and arrangement. Our DFT code then relaxed all but the semiconductor's middle in r²SCAN (PAW, 480 eV). A barrier joins r²SCAN's Fermi level to the bulk's HSE06 band edges through the electrostatic potential in that middle, with spin–orbit coupling in the valence edge. It and the interface energy are means of the cell's two interfaces. The interface energy is against the bulk semiconductor and the strained contact, whose strain energy is the learned potential's, at the chemical potentials given, which are in the middle of any range that is left free, and against the pure element for any added atoms. That with no reservoir has each cell at the potentials that favour it least, of those that the two crystals allow. A relaxation has settled once its forces are under 0.12 eV/Å and the next step promises under 0.03 eV, or once they are under 0.35 eV/Å and two steps have gained under 0.03 eV.", "check_against_measurements": {"summary": "This method failed its comparison with measurements on such contacts. Against published hole barriers of 38 contacts on bare or terminated diamond, it was 0.62 eV off (root mean square), and 0.31 eV too high on average. The difference between two contacts or terminations was 0.66 eV off, which ties with the 0.67 eV of predicting none. Compounds and interface energies are unchecked. That comparison came before terminated faces were made to keep their order, and a rerun of most of those cases was no better. The calculated gap is 5.30 eV, against a measured 5.47 (as quoted by Baumann and Nemanich, Journal of Applied Physics 83, 2072, 1998). So these values are this method's, and aren't known to be a real contact's.", "properties": {}}, "notes": ["with one cell, the barrier is that of the arrangement found, and another search could give a different one", "every interface is clean and at 0 K; the search lets the outer 3 to 4 Å of each crystal mix, which for a reactive metal can take up most or all of the contact, as that may be only 11 Å thick", "the search is short and can miss the lowest arrangement, and the barriers have no image lowering or band bending", "the k-mesh is shifted to leave out the zone's centre, so states at a band's very edge aren't sampled; a negative barrier means that the Fermi level lies in the band, and its size is rough", "VASP supplied the band edges' small steps from the k-mesh to the true extrema, and the spin–orbit shift"], "electron_barrier_eV": 4.5, "hole_barrier_eV": 0.79, "hse06_band_gap_eV": 5.3, "interface_energy_J_per_m2": 3.26, "interface_energy_with_no_reservoir_J_per_m2": 3.47, "values_are": "means over the cells", "cells_without_a_result": 0, "barrier_standard_error_eV": 0.14, "barrier_standard_error_is": "from the 0.14 eV by which such a contact's cells usually scatter", "chemical_potentials_against_the_elements_eV": {"C": 0.0, "Ni": -0.16, "Ge": -0.49}, "cells": [{"contact_face": "(100)", "contact_strains_percent": [0.8, 0.8], "area_angstrom2": 25.4, "formula": "C80Ge8Ni28", "electron_barrier_eV": 4.5, "hole_barrier_eV": 0.79, "interface_energy_J_per_m2": 3.26, "k_mesh": [6, 6, 1], "largest_force_eV_per_angstrom": 0.224, "relaxation_settled": true, "thickest_mixed_layer_angstrom": 0.0, "contact_atoms": 36, "contact_atoms_over_3.6_angstrom_from_the_semiconductors": 20, "structure_from_the_learned_potential": {"lattice_angstrom": [[5.035, 0.0, 0.0], [0.0, 5.035, 0.0], [-0.005, -1.273, 33.845]], "species": ["Ni", "Ni", "Ge", "Ge", "Ni", "Ni", "Ni", "Ni", "C", "C", "C", "C", "C", "C", "C", "C", "C", "C", "C", "C", "C", "C", "C", "C", "C", "C", "C", "C", "C", "C", "C", "C", "C", "C", "C", "C", "C", "C", "C", "C", "C", "C", "C", "C", "C", "C", "C", "C", "C", "C", "C", "C", "C", "C", "C", "C", "C", "C", "C", "C", "C", "C", "C", "C", "C", "C", "C", "C", "C", "C", "C", "C", "C", "C", "C", "C", "C", "C", "C", "C", "C", "C", "C", "C", "C", "C", "C", "C", "Ni", "Ni", "Ni", "Ni", "Ge", "Ge", "Ni", "Ni", "Ni", "Ni", "Ni", "Ni", "Ge", "Ni", "Ge", "Ni", "Ni", "Ni", "Ni", "Ni", "Ge", "Ni", "Ge", "Ni", "Ni", "Ni", "Ni", "Ni"], "cartesian_positions_angstrom": [[0.004, 2.524, -11.244], [2.522, 5.041, -11.244], [2.522, 2.524, -11.223], [5.04, 5.042, -11.223], [1.263, 3.784, -9.42], [1.264, 1.266, -9.419], [3.781, 1.266, -9.42], [3.782, 3.785, -9.419], [1.274, 5.043, -7.991], [3.769, 5.046, -7.99], [1.253, 2.528, -7.995], [3.788, 2.526, -7.994], [0.005, 5.045, -7.141], [2.52, 2.521, -7.142], [2.521, 0.002, -7.129], [0.004, 2.524, -7.134], [2.517, 3.778, -6.23], [5.033, 1.264, -6.232], [2.518, 1.263, -6.228], [5.04, 3.782, -6.232], [3.776, 3.777, -5.341], [1.257, 1.261, -5.339], [1.258, 3.778, -5.341], [3.781, 1.258, -5.344], [1.255, 2.52, -4.45], [3.774, 5.037, -4.456], [3.779, 2.518, -4.456], [1.264, -0.001, -4.458], [2.518, 2.518, -3.561], [2.518, 0.0, -3.561], [0.0, 2.518, -3.561], [0.0, 0.0, -3.561], [2.518, 3.777, -2.67], [2.518, 1.259, -2.67], [0.0, 3.777, -2.67], [0.0, 1.259, -2.67], [3.777, 1.259, -1.78], [3.777, 3.777, -1.78], [1.259, 1.259, -1.78], [1.259, 3.777, -1.78], [3.777, 2.518, -0.89], [3.777, 5.036, -0.89], [1.259, 2.518, -0.89], [1.259, 5.036, -0.89], [0.0, 0.0, 0.0], [0.0, 2.518, 0.0], [2.518, 0.0, 0.0], [2.518, 2.518, 0.0], [0.0, 1.259, 0.89], [0.0, 3.777, 0.89], [2.518, 1.259, 0.89], [2.518, 3.777, 0.89], [1.259, 3.777, 1.78], [1.259, 1.259, 1.78], [3.777, 3.777, 1.78], [3.777, 1.259, 1.78], [1.259, 0.0, 2.67], [1.259, 2.518, 2.67], [3.777, 0.0, 2.67], [3.777, 2.518, 2.67], [2.518, 2.518, 3.561], [2.518, 0.0, 3.561], [5.036, 2.518, 3.561], [5.036, 0.0, 3.561], [5.039, 3.774, 4.448], [2.522, 1.258, 4.445], [2.518, 3.779, 4.449], [5.045, 1.258, 4.445], [3.78, 3.777, 5.339], [3.786, 1.26, 5.332], [1.263, 3.776, 5.332], [1.261, 1.26, 5.329], [1.262, 2.518, 6.221], [1.262, 5.037, 6.219], [3.786, 2.518, 6.217], [3.779, 5.035, 6.222], [2.519, 2.518, 7.107], [5.041, 2.514, 7.107], [2.521, 5.05, 7.108], [5.044, 5.028, 7.111], [5.039, 1.256, 8.007], [2.515, 3.787, 8.011], [5.033, 3.768, 8.019], [2.518, 1.264, 8.02], [1.264, 3.781, 8.867], [1.252, 1.263, 8.864], [3.769, 3.78, 8.868], [3.788, 1.261, 8.863], [1.256, 2.519, 10.295], [1.256, 0.002, 10.295], [3.774, 5.037, 10.295], [3.774, 2.518, 10.295], [2.515, 1.257, 12.099], [5.032, 3.774, 12.099], [5.033, 1.257, 12.119], [2.515, 3.775, 12.119], [3.774, 2.515, 13.856], [3.774, 5.032, 13.856], [1.256, 5.032, 13.856], [1.256, 2.514, 13.856], [2.517, 1.254, 15.61], [5.033, 1.255, 15.61], [5.034, 3.772, 15.61], [2.516, 3.773, 15.61], [3.774, 2.513, 17.36], [3.774, 5.03, 17.36], [1.257, 5.031, 17.36], [1.257, 2.512, 17.36], [2.517, 1.252, 19.112], [5.034, 1.253, 19.11], [5.035, 3.77, 19.112], [2.516, 3.771, 19.11], [3.775, 2.511, 20.865], [3.775, 5.028, 20.865], [1.257, 5.029, 20.865], [1.257, 2.51, 20.865]]}, "structure_relaxed_in_r2scan": {"lattice_angstrom": [[5.035, 0.0, 0.0], [0.0, 5.035, 0.0], [-0.002, -1.268, 33.892]], "species": ["Ni", "Ni", "Ge", "Ge", "Ni", "Ni", "Ni", "Ni", "C", "C", "C", "C", "C", "C", "C", "C", "C", "C", "C", "C", "C", "C", "C", "C", "C", "C", "C", "C", "C", "C", "C", "C", "C", "C", "C", "C", "C", "C", "C", "C", "C", "C", "C", "C", "C", "C", "C", "C", "C", "C", "C", "C", "C", "C", "C", "C", "C", "C", "C", "C", "C", "C", "C", "C", "C", "C", "C", "C", "C", "C", "C", "C", "C", "C", "C", "C", "C", "C", "C", "C", "C", "C", "C", "C", "C", "C", "C", "C", "Ni", "Ni", "Ni", "Ni", "Ge", "Ge", "Ni", "Ni", "Ni", "Ni", "Ni", "Ni", "Ge", "Ni", "Ge", "Ni", "Ni", "Ni", "Ni", "Ni", "Ge", "Ni", "Ge", "Ni", "Ni", "Ni", "Ni", "Ni"], "cartesian_positions_angstrom": [[0.001, 2.525, -11.254], [2.519, 5.042, -11.254], [2.519, 2.525, -11.231], [5.037, 5.042, -11.231], [1.26, 3.784, -9.435], [1.26, 1.265, -9.435], [3.778, 1.266, -9.435], [3.778, 3.783, -9.435], [1.265, 5.042, -7.98], [3.774, 5.043, -7.982], [1.256, 2.525, -7.983], [3.782, 2.524, -7.982], [0.0, 5.037, -7.139], [2.518, 2.525, -7.14], [2.52, 0.0, -7.136], [0.002, 2.522, -7.137], [2.52, 3.78, -6.22], [5.037, 1.262, -6.228], [2.518, 1.263, -6.23], [5.037, 3.779, -6.222], [3.778, 3.781, -5.336], [1.261, 1.264, -5.345], [1.26, 3.779, -5.337], [3.778, 1.26, -5.346], [1.257, 2.519, -4.448], [3.775, 5.042, -4.449], [3.778, 2.518, -4.45], [1.261, 0.006, -4.452], [2.518, 2.518, -3.561], [2.518, 0.0, -3.561], [0.0, 2.518, -3.561], [0.0, 0.0, -3.561], [2.518, 3.777, -2.67], [2.518, 1.259, -2.67], [0.0, 3.777, -2.67], [0.0, 1.259, -2.67], [3.777, 1.259, -1.78], [3.777, 3.777, -1.78], [1.259, 1.259, -1.78], [1.259, 3.777, -1.78], [3.777, 2.518, -0.89], [3.777, 5.036, -0.89], [1.259, 2.518, -0.89], [1.259, 5.036, -0.89], [0.0, 0.0, 0.0], [0.0, 2.518, 0.0], [2.518, 0.0, 0.0], [2.518, 2.518, 0.0], [0.0, 1.259, 0.89], [0.0, 3.777, 0.89], [2.518, 1.259, 0.89], [2.518, 3.777, 0.89], [1.259, 3.777, 1.78], [1.259, 1.259, 1.78], [3.777, 3.777, 1.78], [3.777, 1.259, 1.78], [1.259, 0.0, 2.67], [1.259, 2.518, 2.67], [3.777, 0.0, 2.67], [3.777, 2.518, 2.67], [2.518, 2.518, 3.561], [2.518, 0.0, 3.561], [5.036, 2.518, 3.561], [5.036, 0.0, 3.561], [5.034, 3.775, 4.45], [2.511, 1.259, 4.45], [2.513, 3.777, 4.45], [5.037, 1.259, 4.449], [3.774, 3.778, 5.338], [3.775, 1.258, 5.334], [1.257, 3.779, 5.34], [1.255, 1.256, 5.342], [1.258, 2.518, 6.23], [1.259, 5.035, 6.237], [3.774, 2.516, 6.225], [3.773, 5.037, 6.23], [2.518, 2.518, 7.113], [5.032, 2.517, 7.112], [2.519, 5.039, 7.12], [5.031, 5.034, 7.117], [5.036, 1.259, 8.026], [2.516, 3.776, 8.027], [5.035, 3.775, 8.031], [2.517, 1.263, 8.032], [1.262, 3.776, 8.874], [1.254, 1.259, 8.873], [3.771, 3.776, 8.873], [3.782, 1.258, 8.872], [1.258, 2.517, 10.327], [1.258, -0.0, 10.327], [3.776, 5.035, 10.326], [3.775, 2.517, 10.326], [2.517, 1.258, 12.122], [5.034, 3.776, 12.122], [5.035, 1.258, 12.144], [2.517, 3.776, 12.144], [3.776, 2.516, 13.88], [3.776, 5.034, 13.88], [1.258, 5.034, 13.88], [1.258, 2.516, 13.88], [2.517, 1.257, 15.643], [5.034, 1.257, 15.633], [5.034, 3.775, 15.643], [2.517, 3.775, 15.633], [3.776, 2.516, 17.391], [3.776, 5.034, 17.391], [1.258, 5.034, 17.391], [1.258, 2.516, 17.391], [2.517, 1.257, 19.139], [5.034, 1.257, 19.148], [5.034, 3.775, 19.139], [2.517, 3.775, 19.148], [3.775, 2.516, 20.901], [3.775, 5.033, 20.902], [1.258, 5.033, 20.902], [1.258, 2.516, 20.901]]}}], "notes_on_the_results": {"notes": ["the search could add or remove atoms at the chemical potentials given, as if from a reservoir, and the interface energy includes what that gained; had the two crystals been their only source, with pure elements left over, the same cells would give 3.47 J/m², or less if those elements reacted in turn"]}, "run_times": ["structure search with the learned potential PET-MAD (116 atoms): 437 s on 16 vCPUs (Intel Xeon).", "r²SCAN relaxation in our DFT code (116 atoms): 606 s on 16 vCPUs (Intel Xeon).", "r²SCAN single point in our DFT code (116 atoms): 481 s on 16 vCPUs (AMD EPYC)."]}